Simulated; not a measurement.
{"formula": "LiUI6", "space_group": "C2", "property": "band gap", "method": {"name": "HSE06, without phonons or spin–orbit coupling", "program": "dft", "known_error": "We have no test on such magnets, and in our tests on four magnetic dioxides of actinides HSE06 missed the measured gap by 0.3 eV on average."}, "notes": ["Whether the gap is direct is judged in the zone of the magnetic cell, which is twice as large as the crystal's primitive cell and folds its bands.", "Spin–orbit coupling, which is left out, splits a partly filled f shell, and may change this gap markedly.", "The remaining notes are on the crystal's structure and ground state.", "A partly filled 5f shell has several states in r²SCAN, and a calculation can end in one that is up to 0.1 eV per atom above the lowest, with another gap and another ranking of the magnetic orders.", "The ground state's moments on uranium are the spins alone, without the orbital moments that spin–orbit coupling brings. The real moments on uranium, and their order, may be quite different, or they may vanish.", "r²SCAN puts the filled 5f levels of uranium too high and the empty ones too low, so the real gap may be much wider than r²SCAN's, as it was by 1.5 to 2 eV in our tests of three dioxides.", "r²SCAN+rVV10 can choose the wrong magnetic order, or give one to a crystal that really has none."], "caution": "The crystal's structure or ground state is in some doubt; see the notes after the results.", "values": {"band_gap_eV": 1.69, "gap_type": "direct", "least_direct_gap_eV": 1.69, "band_gap_with_spin_orbit_eV": null}, "structure": {"cell": {"a": 7.341, "b": 12.638, "c": 7.233, "beta": 109.1}, "sites": [["Li", "2a", 0, 0, 0], ["U", "2b", 0, 0.1459, 0.5], ["I", "4c", 0.2373, 0.9802, 0.7525], ["I", "4c", 0.2399, 0.3069, 0.7499], ["I", "4c", 0.2547, 0.1446, 0.2619]], "relaxed_in": "r²SCAN+rVV10", "starting_structure": "a calculated one from the Materials Project"}, "ground_state": {"method": "r²SCAN+rVV10", "program": "dft", "energy_above_hull_meV_per_atom": 7, "band_gap_eV": 1.06, "band_gap_with_spin_orbit_eV": 0.99, "magnetic_order": "antiferromagnetic"}, "notes_on_the_results": {"notes": ["HSE06 with spin–orbit coupling isn't set up here for magnets. The change that the coupling makes in r²SCAN+rVV10 would leave a gap of 1.63 eV, but what it does to this partly filled shell there needn't hold in HSE06.", "The remaining notes are on the crystal's structure and ground state.", "Started from a learned potential's guess instead, DFT relaxes the crystal into another form, with space group P-31m and 39.93 Å³ per atom, which is 8 meV per atom lower.", "The crystal lies 7 meV per atom above another structure of this formula, one from Alexandria in space group P-31m."]}, "run_times": {"this_property": ["HSE06 single point with band energies (16 atoms, 12 k-points, bands at 5 k-points, spin-polarised): 24 min on 16 vCPUs (Intel Xeon).", "HSE06 single point with band energies (16 atoms, 12 k-points, bands at 5 k-points, spin-polarised): 9.2 min on 32 vCPUs (Intel Xeon).", "PBEsol+U single point, 3 runs (16 atoms, 4 k-points, spin-polarised): 23 s to 1.9 min each on 4 vCPUs (Intel Xeon), summing to 3.0 min.", "PBEsol+U search for the lowest filling of the orbitals (16 atoms, 4 k-points, spin-polarised, light settings): 11 min on 4 vCPUs (Intel Xeon).", "Together these used 12 vCPU-hours."]}}